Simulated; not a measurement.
{"formula": "Cs5H2F3", "space_group": "C2/m", "property": "band gap", "method": {"name": "HSE06, without phonons or spin–orbit coupling, but for the values that name the coupling", "program": "dft"}, "notes": ["Coordinates of k are in the reciprocal axes of the conventional cell."], "values": {"band_gap_eV": 4.29, "gap_type": "indirect", "valence_top_at": "zone-boundary point k = (0.5, 0.5, −0.5)", "conduction_bottom_at": "zone-boundary point k = (1, 0, 0)", "least_direct_gap_eV": 4.49, "least_direct_gap_at": "zone-boundary point k = (1, 0, 0)", "band_gap_with_spin_orbit_eV": 4.29}, "structure": {"cell": {"a": 15.539, "b": 4.211, "c": 11.045, "beta": 126.08}, "sites": [["Cs", "2a", 0, 0, 0], ["Cs", "4i", 0.0935, 0, 0.4154], ["Cs", "4i", 0.299, 0, 0.1941], ["H", "4i", 0.3327, 0, 0.7334], ["F", "2d", 0, 0.5, 0.5], ["F", "4i", 0.1135, 0, 0.8721]], "relaxed_in": "r²SCAN+rVV10", "starting_structure": "a calculated one from the Alexandria database"}, "ground_state": {"method": "r²SCAN+rVV10", "program": "dft", "energy_above_hull_meV_per_atom": 34, "band_gap_eV": 3.52, "magnetic_order": "none"}, "notes_on_the_results": {"notes": ["Spin–orbit coupling doesn't change the gap in r²SCAN on this structure, and so is taken not to change HSE06's."], "on_the_method": {"known_error": "In our tests on ten ionic halides to which it gave 4 to 6 eV, HSE06 was 1.1 to 2.6 eV narrower than the measured band gap."}}, "run_times": {"this_property": ["HSE06 single point with band energies (10 atoms, 24 k-points, bands at 2 k-points): 17 s on 16 vCPUs (Intel Xeon).", "r²SCAN single point, 2 runs (10 atoms): 7 s (36 k-points) and 14 s (135 k-points) on 4 vCPUs (Intel Xeon).", "r²SCAN single point with band energies (10 atoms, 36 k-points, bands at 88 k-points): 9 s on 16 vCPUs (Intel Xeon).", "r²SCAN single point with band energies (10 atoms, 36 k-points, bands at 42 k-points): 16 s on 4 vCPUs (Intel Xeon).", "r²SCAN+SOC single point with band energies (10 atoms, 36 k-points, with a search for the band edges over many further k-points): 14 s on 16 vCPUs (Intel Xeon).", "Together these used 13 vCPU-minutes.", "Of these, the runs added for a study of the band edges with spin–orbit coupling (methods run: r²SCAN, r²SCAN+SOC) used 8.6 vCPU-minutes.", "A calculation may also rest on runs that weren't added for it."]}}